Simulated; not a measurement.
{"material": "amorphous Si₃₇Ta₃₃Hf₃₀ oxide", "family": "amorphous high-κ oxides", "design": {"base": "Ta", "second": "Hf", "second_percent": 30, "third": "Si", "third_percent": 37, "fourth": null, "fourth_percent": 0, "nitrogen": 0}, "nominal_atomic_percent": {"Hf": 9.48, "O": 68.4, "Si": 11.69, "Ta": 10.43}, "method": "One cell of this glass, which learned potentials quenched from the melt and DFT then relaxed. One cell's values scatter about the glass's. Springs kept the hot anions from pairing. So fast a quench leaves more disorder than a real glass has, and the composition may really crystallise or unmix. VASP then calculated the cells in r²SCAN+rVV10 at one k-point, without spin. A cell counts as relaxed if no force is over 0.15 eV/Å. A learned potential proposes how the ions follow a strain or a field, and directions in which it slides are pinned. That can leave one cell's modulus a fifth too high. The moduli are Voigt's averages, an upper bound. Neighbours are counted within 1.32 times the cation's usual distance to its three nearest anions, and their means are over the cations. The mean bond length averages each kind of bond's median. The formation energy is from the elements' crystals and molecules, whose runs had their own cutoff and k-meshes, with no correction. The electrons' responses are plain r²SCAN's. The spectrum is of independent electrons on a finer mesh, with the empty bands raised by HSE06's shift. Tauc's line is fitted where α is 30,000 to 200,000 per cm, and no gap is given where it ends well below the cells' lowest transitions. The index is at 633 nm, from ε∞ in a finite field, with that spectrum's dispersion.", "check_against_measurements": {"summary": "Against measurements on dense films and bulk glasses of oxides and oxynitrides, this method's mean error, and its root-mean-square error in a change, were: density 1% low and 5% (45 cases); Young's modulus 18% low and 21% (29 cases); index 1% high and 3% (34 cases); dielectric constant κ 3% low and 37% (76 cases); Tauc gap 13% low and 23% (31 cases, and 1 with no value). Over amorphous materials of all sorts, they were 1% high and 2% for 50 bond lengths, and 1% high and 13% for 53 coordination numbers. No formation energy or thermal conductivity was compared.", "properties": {"density": {"bar": "met", "least_change_taken_as_resolved": "12%"}, "Young's modulus": {"bar": "missed, with an error in a change of 21% (23% among films), against a bar of 11% and 64% for predicting no change", "least_change_taken_as_resolved": "26%"}, "refractive index": {"bar": "missed, with an error in a change of 4.1% among films, against a bar of 3.5% and 19% for predicting no change", "least_change_taken_as_resolved": "7%"}, "dielectric constant κ": {"bar": "missed, with an error in a change of 37% (45% among films), against a bar of 15% and 90% for predicting no change", "least_change_taken_as_resolved": "57%"}, "Tauc gap": {"bar": "missed, with an error in a change of 23%, against a bar of 9% and 39% for predicting no change", "least_change_taken_as_resolved": "26%"}, "mean bond length": {"bar": "missed, with an error in a change of 2.7% among films, against a bar of 2% and 22% for predicting no change", "least_change_taken_as_resolved": "4%"}, "mean coordination number": {"bar": "missed, with an error in a change of 13% (15% among films), against a bar of 10% and 69% for predicting no change", "least_change_taken_as_resolved": "17%"}}}, "atoms_in_the_cell": {"Hf": 9, "O": 70, "Si": 11, "Ta": 12}, "density_g_per_cm3": 6.253, "youngs_modulus_gpa": 85.118, "mean_coordination": 5.094, "mean_bond_length_angstrom": 1.903, "formation_energy_ev_per_atom": -3.163, "static_dielectric_constant": 11.454, "refractive_index": 1.883, "tauc_gap_ev": 5.263, "bulk_modulus_gpa": 54.82, "shear_modulus_gpa": 34.288, "electronic_dielectric_constant": 3.443, "hse06_gap_between_levels_at_gamma_ev": 4.882, "failures": [], "structure_from_the_learned_potential": {"cubic_cell_side_angstrom": 11.222, "positions_angstrom": {"Hf": [[2.554, 7.064, 1.217], [10.914, 7.445, 3.443], [10.719, 0.918, 7.074], [1.393, 9.472, 10.51], [3.877, 0.606, 8.889], [8.046, 3.586, 8.033], [5.61, 9.962, 5.757], [3.962, 9.797, 2.5], [4.737, 2.003, 0.969]], "O": [[6.779, 8.888, 4.46], [10.425, 0.16, 5.144], [6.895, 3.936, 9.573], [7.064, 6.821, 2.516], [3.376, 0.362, 1.738], [4.969, 7.572, 9.476], [1.448, 4.039, 3.816], [1.699, 9.043, 7.017], [2.164, 10.255, 4.719], [3.59, 1.585, 10.599], [0.706, 0.88, 2.852], [3.971, 5.851, 7.491], [6.923, 6.403, 7.342], [0.602, 4.831, 9.763], [0.304, 9.306, 2.647], [6.862, 0.238, 6.093], [7.765, 10.713, 2.313], [9.024, 4.974, 7.018], [9.772, 6.21, 2.207], [6.877, 4.44, 3.436], [9.165, 8.481, 3.226], [6.36, 0.928, 0.62], [11.167, 8.76, 5.087], [10.446, 0.882, 9.204], [4.455, 6.807, 0.667], [2.673, 10.306, 9.33], [3.723, 3.962, 5.562], [5.388, 6.369, 4.539], [6.844, 6.131, 10.884], [4.578, 8.226, 6.251], [7.889, 2.05, 4.5], [1.561, 0.506, 6.746], [2.796, 2.864, 1.782], [7.887, 8.137, 0.693], [4.996, 2.485, 3.02], [1.084, 11.13, 0.257], [0.897, 2.42, 8.173], [1.298, 7.242, 10.742], [9.501, 3.342, 9.435], [8.063, 4.47, 0.895], [2.82, 6.433, 5.185], [2.615, 9.005, 0.92], [5.485, 3.798, 0.541], [5.801, 0.282, 8.836], [0.156, 2.598, 5.864], [8.853, 1.832, 7.016], [0.547, 2.489, 0.23], [9.86, 3.819, 3.694], [6.308, 9.487, 10.342], [1.164, 6.593, 2.456], [10.485, 10.13, 7.439], [3.713, 5.207, 3.004], [0.182, 7.184, 8.422], [5.599, 9.054, 1.619], [8.454, 1.945, 1.761], [1.624, 4.525, 6.605], [10.642, 9.601, 10.101], [3.903, 10.72, 6.826], [9.939, 6.432, 10.597], [4.753, 10.527, 4.07], [10.983, 6.12, 5.035], [9.253, 7.652, 6.803], [8.315, 10.503, 8.959], [6.687, 2.915, 6.721], [3.525, 2.176, 7.679], [7.997, 6.223, 4.944], [2.724, 1.899, 4.72], [3.537, 7.832, 3.081], [8.965, 0.125, 0.057], [6.362, 9.148, 7.727]], "Si": [[6.731, 10.183, 8.951], [8.353, 6.366, 6.516], [6.738, 4.47, 11.068], [3.876, 6.517, 3.959], [7.483, 1.684, 6.053], [2.404, 10.343, 6.368], [7.847, 0.563, 1.116], [0.182, 6.411, 9.837], [3.065, 5.284, 6.292], [9.621, 10.842, 9.883], [6.81, 6.0, 3.882]], "Ta": [[8.679, 6.377, 0.791], [7.48, 8.891, 2.758], [0.041, 2.997, 9.716], [2.225, 2.525, 6.44], [0.076, 4.284, 4.909], [11.014, 8.471, 6.977], [1.646, 1.286, 1.31], [8.235, 3.197, 3.108], [3.459, 3.324, 3.562], [5.283, 7.296, 7.662], [5.873, 7.841, 11.221], [0.417, 10.537, 4.016]]}}, "structure_relaxed_by_dft": {"cubic_cell_side_angstrom": 11.14, "positions_angstrom": {"Hf": [[2.563, 6.96, 1.301], [10.782, 7.465, 3.409], [10.596, 0.89, 7.005], [1.413, 9.339, 10.46], [3.836, 0.543, 8.805], [7.905, 3.741, 7.853], [5.628, 9.849, 5.783], [3.824, 9.792, 2.602], [4.682, 2.016, 0.974]], "O": [[6.757, 8.732, 4.518], [10.253, 0.216, 5.078], [6.828, 3.859, 9.494], [6.935, 6.802, 2.455], [3.329, 0.428, 1.773], [4.996, 7.455, 9.395], [1.357, 4.094, 3.996], [1.746, 8.898, 6.778], [2.198, 10.18, 4.487], [3.539, 1.529, 10.517], [0.628, 0.95, 2.776], [4.081, 5.69, 7.491], [7.096, 5.988, 7.351], [0.633, 4.757, 9.651], [0.234, 9.316, 2.546], [6.879, 0.209, 6.064], [7.613, 10.709, 2.363], [9.239, 4.823, 6.64], [9.647, 6.169, 2.233], [6.813, 4.396, 3.389], [9.042, 8.473, 3.134], [6.36, 1.045, 0.609], [11.021, 8.837, 4.984], [10.322, 0.88, 9.161], [4.429, 6.717, 0.661], [2.651, 10.143, 9.211], [3.632, 3.91, 5.531], [5.331, 6.263, 4.54], [6.809, 6.093, 10.787], [4.639, 8.067, 6.305], [7.834, 2.04, 4.43], [1.502, 0.444, 6.546], [2.694, 2.941, 1.724], [7.809, 8.118, 0.67], [4.889, 2.507, 3.001], [1.112, 11.053, 0.205], [0.934, 2.288, 8.13], [1.339, 7.126, 10.712], [9.408, 3.432, 9.182], [7.995, 4.429, 0.884], [2.801, 6.405, 5.272], [2.613, 8.915, 0.96], [5.375, 3.829, 0.531], [5.758, 0.204, 8.651], [0.127, 2.603, 5.889], [8.766, 1.892, 6.968], [0.425, 2.496, 0.217], [9.773, 3.928, 3.799], [6.169, 9.469, 10.3], [1.096, 6.564, 2.482], [10.49, 10.001, 7.39], [3.564, 5.247, 2.979], [0.264, 7.133, 8.369], [5.483, 9.005, 1.661], [8.536, 1.945, 1.757], [1.61, 4.518, 6.72], [10.587, 9.483, 10.064], [3.877, 10.607, 6.696], [9.897, 6.383, 10.513], [4.846, 10.444, 4.068], [10.969, 6.29, 5.139], [9.189, 7.578, 6.782], [8.281, 10.383, 8.918], [6.589, 2.926, 6.596], [3.479, 2.081, 7.577], [7.95, 6.234, 4.84], [2.634, 1.867, 4.617], [3.487, 7.806, 3.146], [8.908, 0.044, 0.121], [6.481, 8.933, 7.704]], "Si": [[6.709, 10.055, 8.894], [8.443, 6.237, 6.371], [6.665, 4.434, 10.976], [3.81, 6.487, 4.011], [7.434, 1.684, 5.986], [2.401, 10.242, 6.167], [7.819, 0.607, 1.147], [0.234, 6.33, 9.771], [3.056, 5.229, 6.344], [9.568, 10.725, 9.857], [6.737, 5.955, 3.816]], "Ta": [[8.61, 6.35, 0.768], [7.324, 8.881, 2.77], [11.12, 2.945, 9.587], [2.172, 2.505, 6.362], [11.119, 4.391, 5.111], [10.992, 8.345, 6.86], [1.591, 1.33, 1.239], [8.237, 3.22, 3.078], [3.322, 3.329, 3.519], [5.427, 7.102, 7.641], [5.826, 7.806, 0.051], [0.351, 10.533, 3.936]]}}, "run_times": ["melt and quench on the learned potential PET-MAD-S 1.6 (with VASP's single points, to correct its pressure), 6 runs (98 to 102 atoms): 8,945 to 10,144 s each on 4 vCPUs (AMD EPYC).", "r²SCAN+rVV10 relaxation in VASP, 6 runs (98 to 102 atoms): 297 to 1,402 s each on 16 vCPUs (AMD EPYC, Intel Xeon).", "r²SCAN response to a field in VASP, 4 runs (98 to 102 atoms): 1,187 to 2,396 s each on 16 vCPUs (AMD EPYC, Intel Xeon).", "r²SCAN+rVV10 force constants in VASP, 4 runs (98 to 102 atoms): 445 to 641 s each on 16 vCPUs (AMD EPYC, Intel Xeon).", "r²SCAN+rVV10 elastic constants in VASP, 6 runs (98 to 102 atoms): 928 to 1,579 s each on 16 vCPUs (AMD EPYC, Intel Xeon).", "HSE06 levels in VASP, 4 runs (98 to 102 atoms): 267 to 367 s each on 16 vCPUs (AMD EPYC, Intel Xeon).", "r²SCAN optical spectrum in VASP, 4 runs (98 to 102 atoms): 680 to 1,029 s each on 16 vCPUs (AMD EPYC, Intel Xeon).", "r²SCAN response to a field in VASP (again, by damped steps, as the Born charges had missed their sum rule) (101 atoms): 1,777 s on 16 vCPUs (AMD EPYC)."]}